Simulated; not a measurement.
{"formula": "ZrIrAs", "space_group": "F-43m", "property": "dielectric response", "method": {"name": "r²SCAN perturbation theory, at 0 K", "program": "dft", "known_error": "In our tests against measurements, in r²SCAN, electronic permittivities over 5, in transition metals' compounds, were typically 16% too high (12 crystals), and static ones from 20 to 40 were 16% off (20, mostly measured at room temperature)."}, "notes": ["In our tests on crystals that have gaps under 1.5 eV and no Pb or Bi, the electronic permittivity was up to 40% off.", "The indices and the reflectance, at normal incidence, hold well below the gap and above the vibrations, and the polarisability is by Clausius and Mossotti's relation.", "The listed frequencies are harmonic, at Γ and transverse, with each degenerate set given once. Stability away from Γ wasn't calculated.", "The static permittivity is for a cell that keeps its shape, so it leaves out any part from a piezoelectric strain.", "The values leave out spin–orbit coupling.", "The remaining notes are on the crystal's structure and ground state.", "With spin–orbit coupling a gap in r²SCAN is usually too narrow, so it needn't be nearer the real one than the gap without."], "caution": "Some of these results are doubtful; see the notes after them.", "values": {"static_permittivity": 22.3, "electronic_permittivity": 16.7, "ionic_permittivity": 5.67, "refractive_index": 4.08, "principal_refractive_indices": [4.082, 4.082, 4.082], "birefringence": 0.0, "reflectance_below_the_gap": 0.368, "electronic_polarisability_Å3_per_formula_unit": 11.5, "static_permittivity_tensor": [[22.3, 0, 0], [0, 22.3, 0], [0, 0, 22.3]], "electronic_permittivity_tensor": [[16.7, 0, 0], [0, 16.7, 0], [0, 0, 16.7]], "born_charges_e": [{"site": "Zr", "mean": 3.14}, {"site": "Ir", "mean": -4.52}, {"site": "As", "mean": 1.39}], "infrared_active_frequencies_cm-1": [169, 220], "permittivity_that_each_adds": [3.42, 2.24], "other_optical_frequencies_cm-1": [], "highest_polar_longitudinal_frequency_cm-1": 238}, "structure": {"cell": {"a": 6.123}, "sites": [["Zr", "4a", 0, 0, 0], ["Ir", "4c", 0.25, 0.25, 0.25], ["As", "4b", 0.5, 0.5, 0.5]], "relaxed_in": "r²SCAN", "starting_structure": "a calculated one from the Materials Project"}, "ground_state": {"method": "r²SCAN", "program": "dft", "energy_above_hull_meV_per_atom": 0, "magnetic_order": "none"}, "notes_on_the_results": {"notes": ["The k-mesh may be coarse for the vibrations. It wasn't refined further, since a small error in their forces would change the static permittivity by under 4%.", "The least direct gap is only 0.66 eV in r²SCAN, whose gaps are usually too narrow, so the electronic permittivity and the figures that grow with it may be too large. In our tests r²SCAN's ε∞ was 7% above measurement in GaAs, but 29% in Cu₂O, whose band edge has d states.", "Of the 5.67 that the ions add to the mean permittivity, 3.42 comes from the vibration at 169 cm⁻¹ (kinetic energy 68% As and 31% Ir) and 2.24 from that at 220 cm⁻¹ (74% Zr, 15% Ir and 11% As). The polar vibrations' mean frequency, weighted by what each adds and taken over inverse squares, is 184 cm⁻¹.", "The lowest optical vibration's kinetic energy is 68% As and 31% Ir, and the highest one's 74% Zr, 15% Ir and 11% As.", "The remaining notes are on the crystal's structure and ground state.", "At its size, the gap in r²SCAN is typically 20 to 40% too narrow, by our tests, and can be under half the real one."]}, "run_times": {"this_property": ["r²SCAN DFPT Γ-point phonons, permittivity and Born charges with their ground state (3 atoms, 9×9×9 k-mesh, further k-points of its own for the field's response): 32 s on 4 vCPUs (Intel Xeon Platinum 8488C)."]}}